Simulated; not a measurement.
{"formula": "NdPO4", "space_group": "P2_1/c", "property": "the elastic constants, and the bulk, shear and Young's moduli, in HSE06+D3", "method": {"name": "small strains in HSE06, starting from the crystal as relaxed in HSE06+D3", "program": "dft", "run_in": "HSE06+D3", "as_run": ["The DFT code strained the relaxed crystal in HSE06+D3. Its stresses are corrected for a coarse k-mesh by runs of r²SCAN+rVV10."], "in_general": "The crystal is relaxed in HSE06, with D3 dispersion if its ground state is in HSE06+D3 or has layers, chains or molecules, and strained slightly along each independent direction, in its magnetic order. Each cell's atoms are relaxed on a coarse k-mesh, and r²SCAN's change of stress on a fine one corrects for that, except in magnetic, correlated or nearly gapless insulators. The moduli are Hill's means at 0 K. The DFT code relaxes the crystal and each strained cell's atoms, and gives the stresses. Our own scripts combine them and fit the constants.", "caveats": ["Our PAW files hold the 4f electrons of Nd in the core, as those of a trivalent ion, so its 4f moments and levels are left out unless a method treats that shell by name."]}, "notes": ["The DFT code strained the relaxed crystal in HSE06+D3. Its stresses are corrected for a coarse k-mesh by runs of r²SCAN+rVV10."], "values": {"bulk_modulus_in_HSE06+D3_in_GPa": 131, "shear_modulus_in_HSE06+D3_in_GPa": 65, "Young's_modulus_in_HSE06+D3_in_GPa": 168}, "structure": {"cell": {"a": 6.365, "b": 6.927, "c": 8.085, "beta": 126.25}, "sites": [["Nd", "4e", 0.1818, 0.1573, 0.2814], ["P", "4e", 0.3105, 0.6623, 0.1974], ["O", "4e", 0.1179, 0.6669, 0.6184], ["O", "4e", 0.1922, 0.5048, 0.2517], ["O", "4e", 0.3359, 0.6047, 0.0269], ["O", "4e", 0.4111, 0.2124, 0.1238]], "relaxed_in": "HSE06+D3", "starting_structure": "a measured one from the Crystallography Open Database"}, "notes_on_the_results": {"notes": ["Elastic constants in GPa (atoms relaxed under strains of about 1%, x along a and y in the plane of a and b): C₁₁ = 281, C₁₂ = 72.5, C₁₃ = 76.8, C₂₂ = 248, C₂₃ = 77.9, C₃₃ = 215, C₄₄ = 60.6, C₅₅ = 54.0, C₆₆ = 56.3, C₁₅ = −0.4, C₂₅ = −20.1, C₃₅ = −16.5, C₄₆ = −15.5.", "A polycrystal, by Hill's mean: bulk modulus 131 GPa, shear modulus 65.5 GPa, Young's modulus 168 GPa, Poisson's ratio 0.29.", "Held at the hybrid's lattice and not its own, and with its atoms relaxed, r²SCAN+rVV10 gives a bulk modulus of 140 GPa and a shear modulus of 67.6 GPa."]}, "run_times": {"this_calculation": ["r²SCAN+rVV10 relaxation in a fixed cell for the elastic constants, 9 runs (24 atoms, 72 k-points, 6 steps): 39 s to 1.7 min each on 16 vCPUs, summing to 9.7 min.", "HSE06+D3 relaxation in a fixed cell for the elastic constants, 8 runs (24 atoms, 12 k-points): from 1.8 min (4 steps) to 3.9 min (5 steps) on 16 vCPUs, summing to 23 min.", "r²SCAN+rVV10 single point for the elastic constants, 8 runs (24 atoms, 12 k-points): 9 to 12 s each on 4 vCPUs, summing to 86 s.", "r²SCAN+rVV10 single point for the elastic constants, 8 runs (24 atoms, 72 k-points): 7 to 13 s each on 16 vCPUs, summing to 79 s.", "Together these used 9.1 vCPU-hours."]}}